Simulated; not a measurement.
{"formula": "SrBe2N2", "space_group": "I4/mcm", "property": "point defect", "of": {"defect": "interstitial H"}, "method": {"name": "DD-RSH-CAM supercell at one k-point, with the atoms held where r²SCAN left them after a search in PBEsol, and corrected for its size", "program": "VASP 6.6.1, with our DFT code for the band gap and the permittivities, and pydefect 0.10.1 for the correction", "known_error": "Hydrogen's levels were 0.13 eV from measured ones on average in eight semiconductors, though in wide gaps it came out deep where a shallow state is also seen."}, "notes": ["Charges from +1 to −1 were calculated, in a supercell of 80 atoms whose images lie 10.9 Å apart. There, at one mean-value k-point, away from Γ, VASP relaxed nine defect structures with PBEsol, and then, with r²SCAN, the best at each charge that the defect held. A relaxation stops, often at its first step in the second functional, once it is predicted to gain under 4 meV more in the first or 8 meV in the second, and that gain is counted. One that runs out of steps may have up to 50 meV left. The size correction (after Kumagai and Oba) uses a static permittivity of 10.3 to 15.2 by axis.", "VASP then ran DD-RSH-CAM on four of the defect's structures and on the perfect cell, with the atoms held. Those are the states that were stable in r²SCAN or might become so, and the hybrid hasn't tested any other charge. The valence-band top is the perfect cell's highest level, moved by r²SCAN's step from its k-point to the true top, and the gap of 3.8 eV is DD-RSH-CAM's by our DFT code. DD-RSH-CAM's share of exact exchange falls from 100% at short range to 22% at long range, which is the inverse of the crystal's electronic permittivity, and is half way between at 0.4 Å.", "Only its likeliest places were calculated, so a lower one may have been missed. Only the nearest neighbours are listed, so longer bonds may be left out.", "The remaining notes are on the crystal's structure and ground state.", "The gap in r²SCAN is typically 20 to 30% too narrow, by our tests."], "structure": {"cell": {"a": 5.598, "c": 7.564}, "sites": [["Sr", "4a", 0, 0, 0.25], ["Be", "8h", 0.127, 0.627, 0], ["N", "8h", 0.3321, 0.8321, 0]], "relaxed_in": "r²SCAN", "starting_structure": "a measured one from the Crystallography Open Database"}, "values": {"host_band_gap_eV": 3.84, "stable_charges": [1, -1], "transition_levels": [{"charges": "+1/-1", "above_valence_band_eV": 2.86, "below_conduction_band_eV": 0.98}]}, "ground_state": {"method": "r²SCAN", "program": "our DFT code", "energy_above_hull_meV_per_atom": 0, "magnetic_order": "none"}, "notes_on_the_results": {"notes": ["As the Fermi level rises through the gap, the defect's charge goes from +1 to −1. (+1/−1) lies 2.86 eV above the valence-band top and 0.98 eV below the conduction-band bottom. It takes more than one electron at once (negative U), and there the charge 0 lies 0.94 eV higher by a hydrogen-like estimate.", "Counting from the valence-band top, the study from r²SCAN's energies, in HSE06's gap of 3.1 eV, has (+1/−1) at 2.21 eV. That puts (+1/−1) 0.85 eV below HSE06's conduction-band bottom.", "At a charge of +1, it has 1 N at 1.03 Å. At a charge of −1, it has 1 Be at 1.56 Å and 2 Sr at 2.33 Å."]}, "run_times": {"this_property": ["Our DFT code, r²SCAN DFPT permittivity and Born charges with their ground state (10 atoms, 5×5×5 k-mesh, further k-points of its own for the field's response): 5 s on 16 vCPUs (AMD EPYC).", "Our DFT code, RPA@r²SCAN dielectric matrix at one q-point with its ground state (10 atoms, 4 k-points, 1,064 empty bands, 150 eV screening cutoff): 7 s on 16 vCPUs (AMD EPYC).", "Our DFT code, DD-RSH-CAM single point (10 atoms, 75 k-points): 14 s on 16 vCPUs (AMD EPYC).", "Our DFT code, DD-RSH-CAM's screened stand-in single point with band energies (10 atoms, 75 k-points, bands at 6 k-points): 35 s on 16 vCPUs (AMD EPYC).", "Our DFT code, r²SCAN single point (10 atoms, 75 k-points): 5 s on 4 vCPUs (Intel Xeon 6975P-C).", "Our DFT code, HSE06 single point with band energies (10 atoms, 75 k-points, bands at 6 k-points): 44 s on 16 vCPUs (AMD EPYC).", "Our DFT code, r²SCAN single point with band energies (10 atoms, 6×6×6 k-mesh, bands at 4 k-points): 7 s on 4 vCPUs (Intel Xeon 6975P-C).", "Our DFT code, r²SCAN DFPT Γ-point phonons, permittivity and Born charges with their ground state (10 atoms, 5×5×5 k-mesh, further k-points of its own for the field's response): 14 s on 16 vCPUs (AMD EPYC).", "pydefect, finite-size charge corrections, 14 runs: 2 to 3 s each on 4 vCPUs, summing to 32 s.", "Its runs, timed or not, include those on the perfect crystal, and the semilocal search for the defect's structures."]}}